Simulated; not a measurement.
{"formula": "LaIrO3", "space_group": "Pnma", "property": "large polarons", "method": {"name": "r²SCAN, by Fröhlich's model and Feynman's solution of it, from the band masses, the Born charges and the vibrations at Γ", "program": "dft", "known_error": "In our tests on six simple semiconductors and halides, the electrons' coupling lay within 20% of the value that follows from measurements in five (listed by Devreese, arXiv:cond-mat/0004497) and was half of it in CuCl (whose measured phonon we took from memory), and holes, edges of d or f bands and compounds of Pb, Bi or Po weren't tested."}, "notes": ["Spin–orbit coupling is left out. Where an edge is made of the levels of Ir, other than s levels, it can change that carrier's mass severalfold, and the other values change with the mass.", "Masses are in electron masses, at the polar phonons' energy from each band edge, and α is the Fröhlich coupling. The model leaves out short-range forces, which can trap a carrier whatever its α.", "The remaining notes are on the crystal's structure and ground state.", "In our tests on compounds of Rh, Ir, Pd, Pt or Au with oxygen or a halogen, the gap in r²SCAN was typically 30 to 50% narrower than HSE06's, which may itself be too wide."], "caution": "Some of these results are doubtful; see the notes after them.", "values": {"electron_frohlich_coupling": null, "electron_polaron_binding_meV": null, "electron_polaron_mass_m_e": null, "hole_frohlich_coupling": 1.58, "hole_polaron_binding_meV": 64, "hole_polaron_mass_m_e": 1.9, "mean_longitudinal_polar_phonon_meV": 39}, "structure": {"cell": {"a": 5.897, "b": 7.928, "c": 5.446}, "sites": [["La", "4c", 0.0715, 0.25, 0.4775], ["Ir", "4a", 0, 0, 0], ["O", "4c", 0.4703, 0.25, 0.6044], ["O", "8d", 0.1978, 0.5509, 0.6866]], "relaxed_in": "r²SCAN", "starting_structure": "a calculated one from the Alexandria database"}, "ground_state": {"method": "r²SCAN", "program": "dft", "energy_above_hull_meV_per_atom": 75, "magnetic_order": "none"}, "notes_on_the_results": {"notes": ["ε∞ is 8.46 and ε₀ is 20.0, and 1/ε∞ − 1/ε₀, as a mean over directions, is 0.0682. The longitudinal polar modes that screen most lie between 18 and 76 meV. One mean stands for them only roughly.", "Electrons, at Γ: their bands are flat in some direction, so they have no mass, and the model doesn't apply.", "Holes, at Γ: the conductivity mass is 1.4, and α uses ⟨√m⟩² = 1.4. Summed over the polar modes, α is 1.58, and with a mean phonon of 39 meV the length √(ħ/2mω) is 8.2 Å. The polaron is bound by 63.5 meV, and its mass is 1.9.", "With so narrow a calculated gap, ε∞ and a light band's mass can be far off, and the polarons' values with them."]}, "run_times": {"this_property": ["r²SCAN DFPT Γ-point phonons, permittivity and Born charges with their ground state (20 atoms, 96 k-points, further k-points of its own for the field's response): 2.6 min on 16 vCPUs (Intel Xeon).", "r²SCAN single point with band energies (20 atoms, 36 k-points, bands at 56 k-points): 15 s on 16 vCPUs (Intel Xeon).", "r²SCAN single point with band energies, 3 runs (20 atoms, 36 k-points): from 8 s (bands at 4 k-points) to 13 s (bands at 15 k-points) on 4 vCPUs (AMD EPYC), summing to 30 s.", "Together these used 48 vCPU-minutes."]}}